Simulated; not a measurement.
{"formula": "C4H7N8NaO3", "space_group": "P-1", "property": "Seebeck coefficient against doping and temperature", "of": {"carriers": "electrons"}, "method": {"name": "Boltzmann equation at a constant relaxation time, on r²SCAN's bands with spin–orbit coupling and without rVV10", "program": "The DFT code and BoltzTraP2 26.3.1", "known_error": "In our only tests with gaps over 1 eV in r²SCAN, on three oxides and TiCoSb, whose gaps reach 2.2 eV, it fell short of all 14 measured coefficients, typically by a third. Our checks add no k-points between the lines that a note describes, so a value can occasionally be off by several times what they show, above all where many bands cross near an edge, as in a supercell."}, "notes": ["Each mass is that of one parabolic band with as many electrons and the same conductivity or Seebeck coefficient.", "While one sign of carrier conducts, the coefficient depends on how the relaxation time changes with energy, and not on its length. The second set of values has scattering in proportion to the density of states, which in doped crystals missed measurements by more, nearly always falling short, and sometimes had the wrong sign.", "The highest power factor is sought among the dopings of 10¹⁷ to 10²¹ per cm³ that give the coefficient the carriers' own sign, and leave the Fermi level within 0.5 eV of the gap.", "Doping only moves the Fermi level in the static crystal's bands, which is crude at 10²¹ per cm³. Phonon drag and polarons are left out, and whether the crystal can be so doped or so heated isn't calculated.", "The remaining notes are on the crystal's structure and ground state.", "The gap in r²SCAN+rVV10 is typically 20 to 30% too narrow, by our tests."], "caution": "Some of these results are doubtful; see the notes after them.", "structure": {"cell": {"a": 6.288, "b": 7.208, "c": 10.419, "alpha": 109.17, "beta": 101.6, "gamma": 94.66}, "sites": [["Na", "2i", 0.0627, 0.1878, 0.438], ["C", "2i", 0.1807, 0.7347, 0.8356], ["C", "2i", 0.1904, 0.9535, 0.8798], ["C", "2i", 0.2152, 0.6046, 0.9089], ["C", "2i", 0.2837, 0.6306, 0.055], ["O", "2i", 0.1288, 0.0288, 0.7886], ["O", "2i", 0.2497, 0.9505, 0.5161], ["O", "2i", 0.3859, 0.2798, 0.3811], ["N", "2i", 0.1106, 0.4353, 0.681], ["N", "2i", 0.1176, 0.6225, 0.6969], ["N", "2i", 0.168, 0.4224, 0.8081], ["N", "2i", 0.2625, 0.0605, 0.0144], ["N", "2i", 0.2888, 0.4797, 0.1035], ["N", "2i", 0.3512, 0.805, 0.1599], ["N", "2i", 0.3607, 0.5642, 0.241], ["N", "2i", 0.398, 0.759, 0.2747], ["H", "2i", 0.1654, 0.2811, 0.8162], ["H", "2i", 0.2648, 0.2114, 0.0447], ["H", "2i", 0.3096, 0.892, 0.4347], ["H", "2i", 0.3091, -0.0032, 0.0881], ["H", "2i", 0.3938, 0.391, 0.3472], ["H", "2i", 0.3689, 0.0471, 0.5878], ["H", "2i", 0.5355, 0.2569, 0.4044]], "relaxed_in": "r²SCAN+rVV10", "starting_structure": "a measured one from the Crystallography Open Database"}, "values": {"net_doping_per_cm3": [1e+18, 1e+19, 1e+20, 1e+21], "seebeck_coefficient_microvolt_per_K": {"300 K": [-677, -479, -281, -91], "600 K": [-737, -538, -340, -145], "900 K": [-767, -568, -370, -171]}, "seebeck_coefficient_with_scattering_by_density_of_states_microvolt_per_K": {"300 K": [-645, -447, -252, -79], "600 K": [-726, -528, -331, -144], "900 K": [-768, -569, -371, -178]}, "seebeck_coefficient_by_axis_microvolt_per_K": {"best conducting": {"300 K": [-678, -480, -282, -88], "600 K": [-734, -536, -337, -140], "900 K": [-764, -565, -367, -168]}, "second": {"300 K": [-683, -485, -290, -126], "600 K": [-769, -571, -374, -182], "900 K": [-794, -596, -398, -197]}, "third": {"300 K": [-603, -405, -207, -26], "600 K": [-674, -475, -277, -85], "900 K": [-718, -519, -321, -129]}}, "conductivity_over_relaxation_time_1e18_per_ohm_m_s": {"300 K": [0.0074, 0.074, 0.72, 5.6], "600 K": [0.0052, 0.052, 0.51, 4.4], "900 K": [0.0041, 0.041, 0.41, 3.7]}, "conductivity_over_relaxation_time_by_axis_1e18_per_ohm_m_s": {"best conducting": {"300 K": [0.02, 0.2, 1.9, 15], "600 K": [0.014, 0.14, 1.4, 12], "900 K": [0.011, 0.11, 1.1, 9.5]}, "second": {"300 K": [0.0018, 0.018, 0.18, 1.4], "600 K": [0.0015, 0.015, 0.15, 1.4], "900 K": [0.0014, 0.014, 0.14, 1.4]}, "third": {"300 K": [0.00042, 0.0042, 0.037, 0.14], "600 K": [0.00017, 0.0017, 0.016, 0.098], "900 K": [0.0001, 0.001, 0.01, 0.073]}}, "fermi_level_above_the_conduction_band_bottom_eV": {"300 K": [-0.15, -0.09, -0.03, 0.06], "600 K": [-0.35, -0.23, -0.11, 0.03], "900 K": [-0.56, -0.38, -0.21, -0.01]}, "conductivity_mass_in_electron_masses": {"300 K": [3.8, 3.8, 3.9, 5.0], "600 K": [5.4, 5.4, 5.5, 6.5], "900 K": [6.8, 6.8, 6.9, 7.7]}, "seebeck_mass_in_electron_masses": {"300 K": [4.1, 4.1, 4.1, 3.2], "600 K": [3.3, 3.3, 3.3, 2.9], "900 K": [2.8, 2.8, 2.7, 2.5]}, "highest_power_factor_over_relaxation_time_1e10_W_per_m_K2_s": {"300 K": 7.3, "600 K": 9.8, "900 K": 11}, "doping_at_that_power_factor_per_cm3": {"300 K": 3e+20, "600 K": 6e+20, "900 K": 8e+20}, "seebeck_coefficient_at_that_power_factor_microvolt_per_K": {"300 K": -184, "600 K": -189, "900 K": -191}, "gap_of_these_bands_eV": 3.8}, "ground_state": {"method": "r²SCAN+rVV10", "program": "dft", "energy_above_hull_meV_per_atom": 183, "magnetic_order": "none"}, "notes_on_the_results": {"notes": ["The bands have a gap of 3.80 eV, against a gap of 3.80 eV without spin–orbit coupling.", "Within 0.3 eV of their bottom, the conduction bands have minima at the zone-boundary point k = (0.5, 0.5, −0.5) (one valley) and at the zone-boundary point k = (0, 0.5, −0.5) (one valley, 0.18 eV higher). Here k is in the reciprocal axes of the conventional cell. Valleys with a barrier of under 15 meV between them count as one. Where two bands cross, the interpolation can make the crossing look like a valley.", "The sums count the calculated bands' states within 1.2 eV of the band edges, with BoltzTraP2's limit on the Fermi function's argument (fd._FD_XMAX) set to 60. For the second set, our script finds the mean squared velocity at each energy in bins of 0.005 meV, on up to eight randomly shifted k-meshes.", "BoltzTraP2 interpolated the bands from 868 k-points that symmetry leaves distinct, and misses further points near the edges by about 1 meV. The crystal's lattice planes lie up to 9.5 Å apart, so each k-point near a band edge was put on a line of 16 across the zone, at right angles to those planes. As a check, the sums were repeated with lines of half as many, and with a Fourier series that is smoother from one line to the next, each time with other random shifts. That changes the given tables of Seebeck coefficients and conductivities by 1% or less, with a coefficient's size taken as at least 86 μV/K and at most 500.", "The values without an axis are for grains of all orientations side by side. In so low a symmetry the axes are the conductivity's principal ones, which are found anew at each doping and temperature. It can conduct under 5% as well along the third as it does at best, so the coefficient there is of little use.", "The remaining notes are on the crystal's structure and ground state.", "The crystal's relaxation moved far from the starting structure.", "Its volume ends 9% smaller and its cell's a ends 7% shorter than in the measured structure from which it began. The calculation leaves out thermal and zero-point expansion."]}, "run_times": {"this_property": ["r²SCAN single point, 2 runs (46 atoms): 9 s (24 k-points) and 21 s (96 k-points) on 16 vCPUs (AMD EPYC).", "r²SCAN single point with band energies, 3 runs (46 atoms, 24 k-points): from 11 s (bands at 30 k-points) to 22 s (bands at 104 k-points) on 16 vCPUs (AMD EPYC), summing to 45 s.", "r²SCAN+SOC single point with band energies, 2 runs (46 atoms, 24 k-points): 91 s (bands at 52 k-points) and 94 s (bands at 136 k-points) on 16 vCPUs (Intel Xeon).", "r²SCAN+SOC single point with band energies, 4 runs (46 atoms, 24 k-points): from 2.3 min to 3.1 min (both of those: bands at 181 k-points) on 16 vCPUs (Intel Xeon), summing to 10 min.", "BoltzTraP2, band interpolation and Boltzmann transport, 3 runs (46 atoms, 18 bands): from 29 s (436 irreducible k-points) to 43 s (868 irreducible k-points) on 4 vCPUs (AMD EPYC), summing to 1.8 min.", "BoltzTraP2, band interpolation and search for valleys (46 atoms, 18 bands, 148 irreducible k-points): 3 s on 4 vCPUs (Intel Xeon).", "Together these used 4.0 vCPU-hours."]}}